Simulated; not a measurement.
{"formula": "CsSnI3", "space_group": "Pnma", "property": "relaxed structure and ground state", "method": {"name": "rev-vdW-DF2", "program": "VASP 6.6.1", "in_general": "The crystal is relaxed with density functional theory in VASP, a plane-wave PAW code, using rev-vdW-DF2, a nonlocal van der Waals functional, with spin. DFT starts from a learned potential's guess (PET-MAD or PET-OMat) where that lies near the starting structure, and from the starting structure too where the guess goes far. A few collinear magnetic orders are tried wherever a moment survives, and the relaxation keeps the starting symmetry unless such an order lowers it. All this is at 0 K, for perfectly ordered crystals, without zero-point energy, spin–orbit coupling or a Hubbard U. VASP gives the energies, forces and stresses, and our own optimiser moves the atoms and the cell, with the stress corrected for the finite cutoff.", "caveats": ["Spin–orbit coupling, which is left out, may narrow this gap. In our tests on 207 iodides, pooled over methods from PBE and r²SCAN to hybrids and G₀W₀, it took 0.2 eV off the gap in the median, and up to 0.5.", "Two forms have this group. This is the black perovskite, and the yellow form is calculated apart."]}, "values": {"volume_Å3_per_atom": 45.78, "density_g_per_cm3": 4.59, "formation_energy_eV_per_atom": -0.971, "band_gap_eV": 0.87, "least_direct_gap_eV": 0.87, "magnetic_order": "none"}, "structure": {"cell": {"a": 8.926, "b": 12.372, "c": 8.291}, "sites": [["Cs", "4c", 0.0812, 0.25, 0.533], ["Sn", "4a", 0, 0, 0], ["I", "4c", 0.0011, 0.25, 0.0715], ["I", "8d", 0.1944, 0.5349, 0.3136]], "relaxed_in": "rev-vdW-DF2", "starting_structure": "a calculated one from the Materials Project", "before_relaxation": {"space_group": "Pnma", "cell": {"a": 8.678, "b": 12.624, "c": 8.73}, "sites": [["Cs", "4c", 0.005, 0.25, 0.4906], ["Sn", "4a", 0, 0, 0], ["I", "4c", 0.0004, 0.25, 0.0198], ["I", "8d", 0.2024, 0.5083, 0.2972]]}}, "notes_on_the_results": {"notes": ["Relaxed CsSnI₃: space group Pnma, 20 atoms in the primitive cell, 45.78 Å³ per atom, 4.59 g/cm³", "Neighbours: Cs has 9 I at 3.84 to 4.52 Å [1 more I at 5.25 Å]. Sn has 6 I (2 at 3.15 and 4 at 3.16 Å) [SnI₆ octahedron, angles 87 to 93°]. I1 has 2 Sn at 3.15 Å (158° apart) and 3 Cs (1 at 3.85, 1 at 3.89 and 1 at 4.52 Å). I2 has 2 Sn at 3.16 Å (149° apart) and 3 Cs (1 at 3.84, 1 at 4.06 and 1 at 4.09 Å).", "DFT ends in this structure both from the starting structure and from a learned potential's guess.", "Formation energy: −0.971 eV per atom, from bcc Cs (space group Im-3m), grey Sn (space group Fd-3m) and solid I₂ (space group Cmce).", "Magnetism: no moments survive from a start with parallel spins.", "Band gap (rev-vdW-DF2): 0.87 eV, direct, at Γ. Spin–orbit coupling, which is left out, may narrow this gap. In our tests on 207 iodides, pooled over methods from PBE and r²SCAN to hybrids and G₀W₀, it took 0.2 eV off the gap in the median, and up to 0.5."]}, "run_times": {"this_calculation": ["VASP, rev-vdW-DF2 single point, 2 runs (20 atoms, 8 k-points, spin-polarised, light settings): 94 s to 2.1 min each on 32 vCPUs (AMD EPYC).", "The learned potential PET-OMat, finite-difference Hessian to precondition DFT's relaxation, 3 runs (20 atoms): 9 to 16 s each on 4 vCPUs, summing to 34 s.", "VASP, rev-vdW-DF2 relaxation, 3 runs (20 atoms): from 5.9 min (24 k-points, 3 steps) to 15 min (8 k-points, 12 steps) on 32 vCPUs (AMD EPYC), summing to 31 min.", "VASP, rev-vdW-DF2 single point with band energies (20 atoms, 24 k-points, bands at 92 k-points): 12 min on 32 vCPUs (AMD EPYC).", "Together these used 24 vCPU-hours."]}}